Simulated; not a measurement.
{"formula": "MgZrRh", "space_group": "Pnma", "property": "plasma frequency and Fermi velocity", "method": {"name": "r²SCAN", "program": "The DFT code and BoltzTraP2 26.3.1", "known_error": "In our tests on 28 metals, its plasma frequencies missed the measured ones by 13% in the median and were mostly too high, most of all in the magnets Fe and FeSn, at 1.7 and 2.6 times the measured."}, "notes": ["BoltzTraP2 interpolated the bands from 1089 irreducible k-points. The sums over the Fermi surface are at 300 K, without spin–orbit coupling. The plasma frequency is Drude's, unscreened. All electrons are taken to have one mean free path λ, which isn't calculated. Correlations that make electrons heavier are left out."], "values": {"plasma_frequency_eV": 3.4, "rms_fermi_velocity_1e5_m_per_s": 3.55, "resistivity_times_mean_free_path_1e-16_ohm_m2": 16.0, "lowest_plasma_frequency_eV": 2.72, "highest_plasma_frequency_eV": 3.96, "resistivity_times_mean_free_path_along_best_axis_1e-16_ohm_m2": 12.4, "resistivity_times_mean_free_path_along_worst_axis_1e-16_ohm_m2": 24.0}, "structure": {"cell": {"a": 6.416, "b": 4.322, "c": 8.001}, "sites": [["Mg", "4c", 0.1382, 0.25, 0.0592], ["Zr", "4c", 0.0366, 0.25, 0.6715], ["Rh", "4c", 0.224, 0.25, 0.3829]], "relaxed_in": "r²SCAN", "starting_structure": "a calculated one from the Alexandria database"}, "ground_state": {"method": "r²SCAN", "program": "dft", "energy_above_hull_meV_per_atom": 34, "magnetic_order": "none"}, "notes_on_the_results": {"notes": ["The plasma frequency is 3.96 eV along b, 3.41 along a and 2.72 along c, with a root mean square of 3.40. On their own k-mesh, these sums have 0.65 states per eV and atom at the Fermi level.", "The resistivity times λ is 12.4 × 10⁻¹⁶ Ω m² along b, 15.4 along a and 24.0 along c, with a harmonic mean of 16.0.", "The remaining notes are on the crystal's structure and ground state.", "The crystal lies 34 meV per atom above another structure of this formula, one built by analogy with a form of MgRhGe, in space group Pnma too but with its atoms arranged differently."]}, "run_times": {"this_property": ["r²SCAN single point with band energies, 7 runs (12 atoms, 200 k-points): from 10 s (bands at 168 k-points) to 42 s (bands at 1,089 k-points) on 16 vCPUs (Intel Xeon), summing to 2.5 min.", "BoltzTraP2, band interpolation and Boltzmann transport, 4 runs (12 atoms, 8 bands): from 3 s (69 irreducible k-points) to 7 s (1,089 irreducible k-points) on 4 vCPUs (AMD EPYC), summing to 16 s.", "Together these used 41 vCPU-minutes."]}}